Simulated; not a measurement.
{"formula": "AlP", "space_group": "F-43m", "property": "a dopant's or impurity's charge states, levels and formation energy", "of": {"defect": "Ce on Al's site"}, "series": ["Guests on Al's site in AlP (F-43m)", "Ce on Al's site in different crystals"], "results": {"r²SCAN": {"method": {"name": "r²SCAN supercell at one k-point, searched from several starting structures in PBEsol, corrected for its size, and set against HSE06's band edges, with the energies of the states that are stable or nearly so from a larger supercell of 128 atoms", "program": "VASP 6.6.1 for the supercells and the alignment of the band edges, and our DFT code for the host's permittivities, gap in HSE06 and competing phases, with our own scripts for the search, the relaxations and the size correction", "known_error": "Levels of a 4f shell weren't checked against measurement. In r²SCAN, Eu's lay 1.1 and 2.9 eV nearer the valence band, in two crystals, than an empirical model of spectra puts them. Formation energies were checked only for 8 interstitial 3d metals in Si, and were 0.43 eV (16%) from measured ones on average, and mostly too low.", "formation_energies": "They are VASP's, all lowered by 0.02 eV, which is our DFT code's difference from it on single points at a charge of 0, each with its own elements. That is because VASP's PAW files here are lighter."}, "values": {"host_band_gap_in_HSE06_eV": 2.28, "stable_charges": [1, 0], "transition_levels": [{"charges": "+1/0", "above_valence_band_eV": 0.74, "below_conduction_band_eV": 1.54}], "formation_energy_with_fermi_level_at_valence_band_top_eV": {"+2": 1.98, "+1": 1.97, "0": 2.71, "-1": 5.46}, "formation_energy_with_fermi_level_in_mid_gap_eV": 2.71, "growth_for_these_energies": {"favours_the_defect": "most", "chemical_potentials_from_elements_at_0_K_eV": {"Ce": -3.47, "Al": -1.4}, "in_equilibrium_with": ["solid CeP from the Materials Project"]}, "unpaired_electrons": {"+1": 0, "0": 1}}, "bader_charges": {"method": "Bader's partition of r²SCAN's density in our DFT code, on VASP's structures and spins, in units of e. They are usually much smaller than formal charges.", "by_the_cell's_charge": {"+1": {"guest": 1.68, "atom_that_it_replaces": 2.21, "nearest_neighbours": [{"element": "P", "count": 4, "mean_charge": -1.94, "in_the_perfect_crystal": -2.21}]}, "0": {"guest": 1.6, "atom_that_it_replaces": 2.21, "nearest_neighbours": [{"element": "P", "count": 4, "mean_charge": -2.06, "in_the_perfect_crystal": -2.21}]}}}, "second_code": {"method": "Our DFT code repeated the stable states in r²SCAN as single points on VASP's structures and spins, with its own PAW files and its own energies of the elements. It then searched each for a lower electronic state, with the spin free and the atoms held. The structures, the band edges, any change in a larger supercell and any hydrogen-like estimate are taken from the first calculation, so those aren't checked.", "levels_above_valence_band": {"(+1/0)": {"VASP_eV": 0.74, "dft_eV": 0.71, "difference_as_percent_of_the_gap": -1.5}}, "formation_energy_from_the_elements_in_mid_gap": {"VASP_eV": 0.66, "dft_eV": 0.64, "difference_as_percent": -2.9}, "search_by_charge": {"+1": "It found no state more than 0.05 eV lower.", "0": "It found no state more than 0.05 eV lower."}}, "g0w0": {"method": "Our DFT code ran G₀W₀ from r²SCAN, without spin–orbit coupling, on the host's own cell, with a k-mesh of 4×4×4, and on the defect's closed shells, with the supercell's 54 sites and one k-point. A closed shell's quasiparticle gives the level with the atoms held, and our own code corrects that for the cell's size, taking its charge as a point. VASP's energy of the relaxation that follows is added where an electron leaves, and subtracted where one arrives. A level that takes several electrons at once is the mean of its steps. These levels weren't converged in the cell's size or checked against measurements, and a d or f level can depend strongly on the functional from which G₀W₀ starts.", "host's_gap_eV": 2.67, "levels": {"(+1/0)": {"r²SCAN's_level_as_percent_of_HSE06's_gap": 33, "doubt": "Our DFT code warned of this quasiparticle, or it mixes several of r²SCAN's orbitals.", "G₀W₀'s_level_above_its_valence_band_eV": 0.86, "as_percent_of_its_gap": 32, "steps": [{"from_charge": 1, "to_charge": 0, "G₀W₀'s_level_with_the_atoms_held_eV": 1.24, "r²SCAN's_relaxation_energy_eV": 0.18, "change_in_a_larger_supercell_eV": -0.2}]}}}}, "HSE06": {"method": {"name": "HSE06 supercell at one k-point, with the atoms relaxed from where r²SCAN left them after a search in PBEsol, and also from where the other hybrid did, and corrected for its size, with r²SCAN's changes of energy in a larger supercell of 128 atoms", "program": "Our DFT code, after the semilocal runs in VASP 6.6.1, with our own scripts for the search, the relaxations and the size correction", "known_error": "Levels of a 4f shell weren't checked against measurement. In r²SCAN, Eu's lay 1.1 and 2.9 eV nearer the valence band, in two crystals, than an empirical model of spectra puts them."}, "values": {"host_band_gap_eV": 2.28, "stable_charges": [1, 0], "transition_levels": [{"charges": "+1/0", "above_valence_band_eV": 0.46, "below_conduction_band_eV": 1.82}], "capture_of_a_carrier": {"charge_before": 1, "captures": "electron", "zero_phonon_line_eV": 1.82, "relaxation_energy_eV": 0.44, "mean_phonon_energy_meV": 30, "huang_rhys_factor": null, "classical_barrier_to_nonradiative_capture_eV": 1.09, "emission_peak_if_radiative_eV": 1.38, "emission_width_at_300_K_eV": 0.37}}}, "DD-RSH-CAM": {"method": {"name": "DD-RSH-CAM supercell at one k-point, with the atoms relaxed from where r²SCAN left them after a search in PBEsol, and also from where the other hybrid did, and corrected for its size, with r²SCAN's changes of energy in a larger supercell of 128 atoms", "program": "Our DFT code, after the semilocal runs in VASP 6.6.1, with our own scripts for the search, the relaxations and the size correction", "known_error": "Levels of a 4f shell weren't checked against measurement. In r²SCAN, Eu's lay 1.1 and 2.9 eV nearer the valence band, in two crystals, than an empirical model of spectra puts them."}, "values": {"host_band_gap_eV": 2.49, "stable_charges": [2, 1, 0], "transition_levels": [{"charges": "+2/+1", "above_valence_band_eV": 0.15, "below_conduction_band_eV": 2.34}, {"charges": "+1/0", "above_valence_band_eV": 0.54, "below_conduction_band_eV": 1.95}], "capture_of_a_carrier": {"charge_before": 1, "captures": "electron", "zero_phonon_line_eV": 1.95, "relaxation_energy_eV": 0.42, "mean_phonon_energy_meV": 31, "huang_rhys_factor": null, "classical_barrier_to_nonradiative_capture_eV": 1.37, "emission_peak_if_radiative_eV": 1.52, "emission_width_at_300_K_eV": 0.37}}}}, "formation_energy_from_the_elements_in_mid_gap": {"about": "The guest comes from its element at 0 K, and any atom that it replaces returns to its own, so no compound limits their chemical potentials. The Fermi level is in the middle of HSE06's gap, and each method has its own lowest charge there. The elements have r²SCAN's structures and magnetic orders in each method, but for weak moments and moves worth under 0.05 eV, and any change that r²SCAN found in a larger supercell is added in each. Unless it's noted otherwise, the r²SCAN and rev-vdW-DF2 values are VASP's, shifted by our DFT code's difference from it on single points in r²SCAN. The HSE06 value comes from the same code and supercells as its levels, with no dispersion forces. The rev-vdW-DF2 value comes from single points in VASP on r²SCAN's structures and spins, at each charge within 0.5 eV of the lowest in r²SCAN. HSE06's and rev-vdW-DF2's formation energies haven't been checked against measurements. HSE06's value rests on elemental Ce, and a hybrid is poorly suited to a metal with partly filled d bands.", "r²SCAN": {"program": "VASP, shifted towards our DFT code", "charge": 0, "energy_eV": 0.64}, "HSE06": {"program": "our DFT code", "charge": 0, "energy_eV": -0.14, "by_charge_with_fermi_level_at_valence_band_top_eV": {"+1": -0.6, "0": -0.14}}, "rev-vdW-DF2": {"program": "VASP, shifted towards our DFT code", "charge": 0, "energy_eV": 1.19}, "agreement": {"on_the_sign": "they disagree", "spread_eV": 1.33, "spread_as_percent_of_the_mean_size": 203}}, "explaining_quantities": {"about": "These are for the first supercell, and the charges that came out stable, except those whose energy is only an estimate. Each functional relaxes from the last one's structure, and stops once it's predicted to gain under 8 meV more (16 in r²SCAN, after its first step), so distances may be a few hundredths of an Å off its own minimum, or still the last one's. One k-point can split bonds that should be equal, by as much as 6% for a soft centre in a narrow gap, and so a splitting of that size doesn't show a real distortion. A guest's move off its site may be false too. Orbitals are Kohn–Sham ones at the supercell's one k-point, which misses the band edges, and count from that functional's own valence-band top with no correction for the cell's charge, so they aren't transition levels. The nearest atoms needn't all be bonded.", "host_band_edges_on_r²SCAN's_structure_with_the_mean_potentials_aligned": {"r²SCAN": {"valence_band_top_eV": 0.0, "conduction_band_bottom_eV": 1.93}, "HSE06": {"valence_band_top_eV": -0.3, "conduction_band_bottom_eV": 1.98}}, "host_static_permittivity_in_r²SCAN_principal_values": [9.5, 9.5, 9.5], "r²SCAN": {"moments_and_shares": "within VASP's atomic spheres", "nearest_atoms_of_the_replaced_atom_Å": {"P": [2.37, 2.37, 2.37, 2.37]}, "by_charge": {"+1": {"nearest_atoms_Å": {"P": [2.62, 2.62, 2.64, 2.93]}, "guest_off_its_site_Å": 0.85, "largest_move_of_a_host_atom_Å": 0.44, "the_cell's_moment_μB": 0, "highest_filled_orbital": {"eV": 0.01, "percent_on_the_guest": 35}, "lowest_empty_orbital": {"eV": 0.75, "percent_on_the_guest": 98}}, "0": {"nearest_atoms_Å": {"P": [2.67, 2.67, 2.67, 2.9]}, "guest_off_its_site_Å": 0.78, "largest_move_of_a_host_atom_Å": 0.46, "the_cell's_moment_μB": 1, "moment_on_the_guest_μB": 0.95, "highest_filled_orbital": {"eV": 1.52, "percent_on_the_guest": 99}, "lowest_empty_orbital": {"eV": 2.37, "percent_on_the_guest": 87}}}}, "HSE06": {"moments_and_shares": "Hirshfeld's and Voronoi's, in our DFT code", "nearest_atoms_of_the_replaced_atom_Å": {"P": [2.37, 2.37, 2.37, 2.37]}, "by_charge": {"+1": {"nearest_atoms_Å": {"P": [2.67, 2.67, 2.78, 2.83]}, "guest_off_its_site_Å": 0.8, "largest_move_of_a_host_atom_Å": 0.65, "the_cell's_moment_μB": 0, "moment_on_the_guest_μB": -0.8, "highest_filled_orbital": {"eV": 0.28, "percent_on_the_guest": 10}, "lowest_empty_orbital": {"eV": 1.36, "percent_on_the_guest": 18}}, "0": {"nearest_atoms_Å": {"P": [2.66, 2.66, 2.72, 2.9]}, "guest_off_its_site_Å": 0.75, "largest_move_of_a_host_atom_Å": 0.47, "the_cell's_moment_μB": 1, "moment_on_the_guest_μB": 1.0, "highest_filled_orbital": {"eV": 0.28, "percent_on_the_guest": 12}, "lowest_empty_orbital": {"eV": 2.85, "percent_on_the_guest": 4}}}}, "DD-RSH-CAM": {"moments_and_shares": "Hirshfeld's and Voronoi's, in our DFT code", "nearest_atoms_of_the_replaced_atom_Å": {"P": [2.37, 2.37, 2.37, 2.37]}, "by_charge": {"+2": {"nearest_atoms_Å": {"P": [2.76, 2.76, 2.87, 2.88, 3.38, 3.39], "Al": [3.44, 3.44, 3.45]}, "guest_off_its_site_Å": 1.01, "largest_move_of_a_host_atom_Å": 0.79, "the_cell's_moment_μB": 1, "moment_on_the_guest_μB": 1.0, "highest_filled_orbital": {"eV": -0.16, "percent_on_the_guest": 0}, "lowest_empty_orbital": {"eV": 1.64, "percent_on_the_guest": 10}}, "+1": {"nearest_atoms_Å": {"P": [2.71, 2.71, 2.79, 2.83]}, "guest_off_its_site_Å": 0.77, "largest_move_of_a_host_atom_Å": 0.69, "the_cell's_moment_μB": 2, "moment_on_the_guest_μB": 1.15, "highest_filled_orbital": {"eV": 0.26, "percent_on_the_guest": 10}, "lowest_empty_orbital": {"eV": 1.54, "percent_on_the_guest": 12}}, "0": {"nearest_atoms_Å": {"P": [2.68, 2.68, 2.71, 2.88]}, "guest_off_its_site_Å": 0.71, "largest_move_of_a_host_atom_Å": 0.48, "the_cell's_moment_μB": 1, "moment_on_the_guest_μB": 1.01, "highest_filled_orbital": {"eV": 0.27, "percent_on_the_guest": 12}, "lowest_empty_orbital": {"eV": 3.06, "percent_on_the_guest": 4}}}}}, "structure": {"host": {"relaxed_in": "r²SCAN", "relaxed_by": "our DFT code", "cell": {"a": 5.478}, "sites": [["Al", "4a", 0, 0, 0], ["P", "4c", 0.25, 0.25, 0.25]], "starting_structure": "a measured one from the Crystallography Open Database"}, "defect_in_r²SCAN": {"supercell_vectors_Å": [[-8.218, 0.0, 8.218], [0.0, 8.218, 8.218], [-8.218, 8.218, 0.0]], "the_16_nearest_atoms_from_the_guest_by_charge_Å": {"+1": [["P", 1.16, -1.05, -2.1], ["P", -2.1, -1.05, 1.16], ["P", 1.09, 2.14, 1.1], ["P", -1.65, 1.76, -1.65], ["Al", 2.42, -2.31, -0.51], ["Al", -0.51, -2.31, 2.42], ["Al", 2.39, 0.61, 2.4], ["P", 0.88, -3.49, 0.88], ["P", 3.61, -0.78, 0.88], ["P", 0.88, -0.78, 3.62], ["Al", -0.48, -2.25, -3.28], ["Al", -3.28, -2.25, -0.47], ["Al", 2.35, 0.59, -3.27], ["Al", -3.27, 0.59, 2.35], ["Al", 2.33, 3.35, -0.47], ["Al", -0.48, 3.35, 2.33]], "0": [["P", 1.15, 2.11, 1.15], ["P", 1.17, -1.14, -2.11], ["P", -2.11, -1.14, 1.18], ["P", -1.65, 1.72, -1.65], ["Al", 2.4, -2.37, -0.51], ["Al", -0.52, -2.37, 2.41], ["Al", 2.39, 0.54, 2.39], ["P", 0.89, -3.57, 0.9], ["P", 3.62, -0.86, 0.9], ["P", 0.89, -0.86, 3.62], ["Al", -0.46, -2.32, -3.26], ["Al", -3.26, -2.32, -0.45], ["Al", 2.34, 0.49, -3.24], ["Al", -3.25, 0.49, 2.35], ["Al", 2.34, 3.27, -0.45], ["Al", -0.46, 3.27, 2.34]]}}}, "notes": {"on all the methods": ["Charges from +2 to −3 were calculated, in a supercell of 54 atoms whose images lie 11.6 Å apart. There, at one mean-value k-point, away from Γ, VASP relaxed 74 defect structures with PBEsol, and then, with r²SCAN, the best at each charge that the defect held. A relaxation stops, often at its first step in the second functional, once it is predicted to gain under 4 meV more in the first or 8 meV in the second (16 after its first step), and that gain is counted. One that runs out of steps may have up to 50 meV left. The size correction (after Kumagai and Oba) uses a static permittivity of 9.5. Of the structures in PBEsol, 40 began from random distortions, at charges of +2, +1, 0 and −1. Where PBEsol left other forms near the best there, the lowest few were relaxed in r²SCAN too. Last, seven in PBEsol began from the best structure of a nearby charge. That stage found no clearly lower state that is counted. Since the first supercell's size can decide between close structures, six more of them, at charges of +1 and 0, were relaxed in r²SCAN in a larger one too. No clearly lower state came of that.", "Only the nearest neighbours are listed, so longer bonds may be left out.", "Every value leaves out spin–orbit coupling, which in r²SCAN narrows the host's gap by 0.02 eV (1%).", "The host was relaxed with its symmetry kept. On a coarser k-mesh that both codes took, VASP's gap with the supercell's PAW files differs from our DFT code's in HSE06 by +0.004 eV (+0.2%), and in DD-RSH-CAM by +0.014 eV (+0.6%).", "DD-RSH-CAM's share of exact exchange comes from the electronic permittivity in r²SCAN, and wasn't made self-consistent. Fitted to the screening in the random-phase approximation on r²SCAN's bands, its inverse range is 1.23 Å⁻¹.", "The search can still miss a lower structure. In 91 settled defects of a random sample, twelve further random starting structures at each charge that they held lowered the least energy at some Fermi level by over 0.1 eV in 11, in r²SCAN's first supercell. The median of those falls was 0.4 eV (17% of the gap), and the largest 1.9 eV. Counting unstable charges too, 27 of 424 states fell by over 0.1 eV. This record's values include no such further random structures.", "To scale any error here, 0.1 eV is 4.4% of this crystal's gap in HSE06. The tests and other runs of ours that the methods' notes cite mostly used earlier builds of the programs."], "on r²SCAN": ["Aligned by the mean electrostatic potential, HSE06's valence-band top lies 0.30 eV below r²SCAN's, and its conduction-band bottom 0.05 eV above r²SCAN's, whose gap is 1.93 eV with the supercell's settings. Unless it is said below, a deep level stays put while those edges move, so its depth changes by that edge's shift.", "With r²SCAN, VASP also relaxed the states that are stable or nearly so in a larger supercell, of 128 atoms whose images lie 15.5 Å apart, and corrected them likewise. That changed their energies by +0.44 eV at +2, +0.06 eV at +1 and −0.14 eV at 0. The results include those changes, while the structures and the relaxation that follows a capture are the first cell's. Any other charge takes the change of the nearest one that was repeated. Counting from the valence-band top, the first cell alone gave (+2/+1) at 0.37 eV; (+1/0) at 0.94 eV. A still larger cell might move (+1/0) and the formation energy by up to as much again, either way.", "No negative state was found to be stable in the gap (though the crossing (0/−1) lies only 0.47 eV inside the conduction band).", "At a charge of +1, it has 4 P at 2.62 to 2.93 Å, where Al had 4 P at 2.37 Å, and lies 0.8 Å off the site. At a charge of 0, with one unpaired electron and 96% of the atoms' spin on one Ce, it has 4 P at 2.67 to 2.90 Å, where Al had 4 P at 2.37 Å, and lies 0.8 Å off the site.", "Of that relaxation, 0.05 eV is the correction for the cell's size, mostly for the ions' polarisation beyond it. The motion and its forces are only those within the cell. By the forces that set off that motion, the phonons' mean energy is 44 meV, and so the Huang–Rhys factor is 4.2. That makes the band 0.21 eV wide at half its height in the cold, and 0.26 eV at 300 K. The two states' parabolas cross 2.5 eV up, which is the classical barrier to capture without light. Any error in HSE06's gap passes into these energies. Stiff modes rule the phonons' mean energy, so the Huang–Rhys factor is a lower bound. This isn't the light of a transition within Ce's own d or f shells, which wasn't calculated. In our tests of an earlier version of this method in GaN, emission peaks were 0.15 to 0.9 eV too low, or 4 to 26% of its gap.", "Where Ce has a partly filled d or f shell, its levels are less sure, since r²SCAN misplaces such a shell. Spin–orbit coupling is left out, though it is strong in the f shell of Ce.", "With the Fermi level at the valence-band top, the formation energy is 12.47 eV at a charge of −3. By these runs that charge is never stable, and in a larger cell the defect may not keep it.", "The chemical potentials rest on energies at 0 K in r²SCAN, by our DFT code, of the elements, the host and any competing phases, each relaxed within its symmetry and searched for lower magnetic states in small cells. Those phases were picked from lists of known and predicted crystals by earlier calculations and learned potentials' estimates, so one may have been missed. Unmeasured cells that seem to be only the host with a little of the guest weren't counted.", "The formation energy depends only on the difference between the two chemical potentials, and other pairs may give the same."], "on HSE06": ["Our DFT code then relaxed the perfect cell and seven of the defect's structures in HSE06, on the same lattice. The perfect cell's atoms hardly moved. The valence-band top is the perfect cell's highest level, moved by HSE06's step from its k-point to the true top, and the gap of 2.3 eV is HSE06's by our DFT code.", "At each structure's end our DFT code searched for a lower electronic state, with the net spin free. The atoms were held in that search, so it can miss a state that is lower only once they have moved. At a charge of +1 the state that counts is that search's, with opposed moments and no net spin, and lies 0.30 eV below the state with no net spin from which the search began, which is part of its gain on relaxing.", "At a charge of +1 the defect was also relaxed from the structure and spin that it has in DD-RSH-CAM, which gave no clearly lower state that it holds tightly.", "With r²SCAN, VASP also relaxed the states that are stable or nearly so in a larger supercell, of 128 atoms whose images lie 15.5 Å apart, and corrected them likewise. That changed their energies by +0.44 eV at +2, +0.06 eV at +1 and −0.14 eV at 0. HSE06 wasn't run in that cell, and its energies at those charges are given the same changes. A still larger cell might move a level by up to as much again, either way. Any other charge takes the change of the nearest one that was repeated.", "As the Fermi level rises through the gap, the defect's charge goes from +1 to 0. (+1/0) lies 0.46 eV above the valence-band top and 1.82 eV below the conduction-band bottom. No negative state was found to be stable in the gap.", "Counting from the valence-band top, the study from r²SCAN's energies, in the same gap, has (+1/0) at 0.74 eV.", "At a charge of +1, it has 4 P at 2.67 to 2.83 Å, where Al had 4 P at 2.37 Å, and lies 0.8 Å off the site. At a charge of 0, with one unpaired electron and 99% of the atoms' spin on one Ce, it has 4 P at 2.66 to 2.90 Å, where Al had 4 P at 2.37 Å, and lies 0.7 Å off the site.", "In HSE06 some of the charge is in a band at a charge of −3, so that state is left out.", "The defect's own relaxation in HSE06 gained 0.06 eV at +2, 0.34 eV at +1, 0.01 eV at 0 and 0.01 eV at −1.", "At a charge of +1 the defect can capture an electron from the conduction-band bottom, which frees 1.82 eV. The atoms then move, by 7.1 amu^½ Å in mass-weighted distance, and give 0.44 eV to phonons, so the emission peaks at 1.38 eV. Of that relaxation, 0.05 eV is the correction for the cell's size, mostly for the ions' polarisation beyond it. The motion and its forces are only those within the cell. By the forces that set off that motion, the phonons' mean energy is 30 meV. That makes the band 0.27 eV wide at half its height in the cold, and 0.37 eV at 300 K. The two states' parabolas cross 1.1 eV up, which is the classical barrier to capture without light. Any error in HSE06's gap passes into these energies. Stiff modes rule the phonons' mean energy, and far softer ones the atoms' motion, so that Huang–Rhys factor can't be trusted. This isn't the light of a transition within Ce's own d or f shells, which wasn't calculated. This hybrid's light, as it's calculated here, wasn't checked against measurement.", "Where Ce has a partly filled d or f shell, its levels are less sure, since its starting structures and spins come from semilocal functionals, and a hybrid too can misplace such a shell. Spin–orbit coupling is left out, though it is strong in the f shell of Ce."], "on DD-RSH-CAM": ["Our DFT code then relaxed the perfect cell and seven of the defect's structures in DD-RSH-CAM, on the same lattice. The perfect cell's atoms hardly moved. The valence-band top is the perfect cell's highest level, moved by DD-RSH-CAM's step from its k-point to the true top, and the gap of 2.5 eV is DD-RSH-CAM's by our DFT code. DD-RSH-CAM's share of exact exchange falls from 100% at short range to 14% at long range, which is the inverse of the crystal's electronic permittivity, and is half way between at 0.4 Å.", "At each structure's end our DFT code searched for a lower electronic state, with the net spin free. The atoms were held in that search, so it can miss a state that is lower only once they have moved. At a charge of −3 it found a state 1.39 eV lower, with a net moment of 2.0 μB, which isn't counted, since a carrier is in a band or a wide orbital there, which gains too much by exchange with itself in so small a cell.", "At a charge of +1 the defect was also relaxed from the structure and spin that it has in HSE06, which gave no clearly lower state that it holds tightly.", "With r²SCAN, VASP also relaxed the states that are stable or nearly so in a larger supercell, of 128 atoms whose images lie 15.5 Å apart, and corrected them likewise. That changed their energies by +0.44 eV at +2, +0.06 eV at +1 and −0.14 eV at 0. DD-RSH-CAM wasn't run in that cell, and its energies at those charges are given the same changes. A still larger cell might move a level by up to as much again, either way. Any other charge takes the change of the nearest one that was repeated.", "As the Fermi level rises through the gap, the defect's charge goes from +2 to +1, then 0. (+2/+1) lies 0.15 eV above the valence-band top and 2.34 eV below the conduction-band bottom. (+1/0) lies 0.54 eV above the valence-band top and 1.95 eV below the conduction-band bottom. No negative state was found to be stable in the gap (though the crossing (0/−1) lies only 0.40 eV inside the conduction band).", "Counting from the valence-band top, the study from r²SCAN's energies, in HSE06's gap of 2.3 eV, has (+1/0) at 0.74 eV.", "At a charge of +1, with two unpaired electrons and 57% of the atoms' spin on one Ce, it has 4 P at 2.71 to 2.83 Å, where Al had 4 P at 2.37 Å, and lies 0.8 Å off the site. At a charge of +2, with one unpaired electron and 96% of the atoms' spin on one Ce, it has 4 P at 2.76 to 2.88 Å, where Al had 4 P at 2.37 Å, and lies 1.0 Å off the site, and 2 P atoms have moved 0.8 Å away from the defect's site. At a charge of 0, with one unpaired electron and 98% of the atoms' spin on one Ce, it has 4 P at 2.68 to 2.88 Å, where Al had 4 P at 2.37 Å, and lies 0.7 Å off the site.", "The defect's own relaxation in DD-RSH-CAM gained 0.11 eV at +2, 0.01 eV at +1, 0.02 eV at 0, 0.01 eV at −1 and 0.16 eV at −3.", "At a charge of +1 the defect can capture an electron from the conduction-band bottom, which frees 1.95 eV. The atoms then move, by 7.0 amu^½ Å in mass-weighted distance, and give 0.42 eV to phonons, so the emission peaks at 1.52 eV. Of that relaxation, 0.05 eV is the correction for the cell's size, mostly for the ions' polarisation beyond it. The motion and its forces are only those within the cell. By the forces that set off that motion, the phonons' mean energy is 31 meV. That makes the band 0.27 eV wide at half its height in the cold, and 0.37 eV at 300 K. The two states' parabolas cross 1.4 eV up, which is the classical barrier to capture without light. Any error in DD-RSH-CAM's gap passes into these energies. Stiff modes rule the phonons' mean energy, and far softer ones the atoms' motion, so that Huang–Rhys factor can't be trusted. This isn't the light of a transition within Ce's own d or f shells, which wasn't calculated. This hybrid's light, as it's calculated here, wasn't checked against measurement.", "Where Ce has a partly filled d or f shell, its levels are less sure, since its starting structures and spins come from semilocal functionals, and a hybrid too can misplace such a shell. Spin–orbit coupling is left out, though it is strong in the f shell of Ce. That near the valence-band top, and at so high a charge, (+2/+1) may not lie in the gap at all, given the error of the correction for the cell's size."]}, "run_times": ["HSE06 single point, with a search for lower states, in our DFT code, 2 runs (54 atoms): 66 to 440 s each on 8 vCPUs (AMD EPYC).", "HSE06 relaxation, with a search for lower states, in our DFT code, 8 runs (54 atoms): 26 to 1,458 s each on 8 vCPUs (AMD EPYC, Intel Xeon).", "HSE06 band edges of the host in our DFT code (2 atoms): 4 s on 16 vCPUs (AMD EPYC).", "DD-RSH-CAM single point, with a search for lower states, in our DFT code, 2 runs (54 atoms): 87 to 1,114 s each on 8 vCPUs (AMD EPYC, Intel Xeon).", "DD-RSH-CAM relaxation, with a search for lower states, in our DFT code, 8 runs (54 atoms): 34 to 3,955 s each on 8 vCPUs (AMD EPYC, Intel Xeon).", "DD-RSH-CAM band edges of the host in our DFT code (2 atoms): 5 s on 16 vCPUs (AMD EPYC).", "HSE06 single point of a reference in our DFT code, 2 runs (1 atoms): 11 to 15 s each on 8 vCPUs (AMD EPYC).", "r²SCAN single point, with a search for lower states, in our DFT code, 3 runs (54 atoms): 22 to 90 s each on 8 vCPUs (AMD EPYC).", "r²SCAN single point of a reference in our DFT code, 2 runs (1 atoms): 3 to 5 s each on 8 vCPUs (AMD EPYC, Intel Xeon).", "G₀W₀ of the host in our DFT code (2 atoms): 26 s on 16 vCPUs (Intel Xeon).", "G₀W₀ of a doped supercell in our DFT code (54 atoms): 32 s on 16 vCPUs (Intel Xeon)."]}